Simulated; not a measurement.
{"formula": "Yb(BH4)2", "space_group": "Fddd", "property": "refractive index and optical absorption", "method": {"name": "r²SCAN with spin–orbit coupling, by independent particles, with the shift that would give HSE06's gap without the coupling, and without excitons, local fields or phonons", "program": "dft", "known_error": "We have no test on compounds of ytterbium, and in our tests on 54 other crystals with direct gaps over 1.2 eV, it missed the refractive index measured below the gap by 3% on average."}, "notes": ["Each transition is smeared by 0.1 eV, which limits how well an onset is placed.", "HSE06 puts ytterbium's filled 4f levels too high, so a gap that starts from them is too narrow, and far too narrow with the coupling.", "The remaining notes are on the crystal's structure and ground state.", "r²SCAN binds trivalent Yb too weakly, by about 0.6 eV for each Yb atom beyond its usual error, and divalent YbCl₂ by 0.4, in our tests against measurement.", "r²SCAN puts ytterbium's filled 4f states too high, so the real gap may be much wider than r²SCAN's.", "The ground state's two gaps alone don't show whether spin–orbit coupling has inverted the bands.", "With spin–orbit coupling a gap in r²SCAN is usually too narrow, unless the bands are inverted, so it needn't be nearer the real one than the gap without."], "caution": "Some of these results are doubtful; see the notes after them.", "structure": {"origin_choice": 2, "cell": {"a": 7.331, "b": 8.596, "c": 12.667}, "sites": [["Yb", "8a", 0.125, 0.125, 0.125], ["B", "16g", 0.125, 0.125, 0.3524], ["H", "32h", 0.0126, 0.3705, 0.2031], ["H", "32h", 0.1094, 0.0104, 0.4079]], "relaxed_in": "r²SCAN", "starting_structure": "a calculated one from the Open Quantum Materials Database"}, "values": {"refractive_index_at_long_wavelengths": 1.85, "electronic_permittivity": 3.43, "refractive_index_at_589_nm": 2.03, "refractive_index_at_589_nm_by_polarisation": {"along a": 1.98, "along b": 2.13, "along c": 1.99}, "birefringence_at_long_wavelengths": 0.078, "birefringence_at_589_nm": 0.146, "abbe_number": null, "onset_of_direct_absorption_at_1_per_μm_eV": 2.3, "onset_above_band_gap_eV": 0.0, "onset_of_direct_absorption_at_10_per_μm_eV": 2.99, "direct_absorption_at_589_nm_per_μm": 0, "efficiency_of_an_ideal_solar_cell_0.5_μm_thick_by_direct_absorption_percent": 16.3}, "ground_state": {"method": "r²SCAN", "program": "dft", "energy_above_hull_meV_per_atom": 0, "magnetic_order": "none"}, "notes_on_the_results": {"notes": ["The shift to HSE06's gap, of 2.14 eV, is probably set by d or f levels. It would then be false for the other transitions, and this spectrum far from the real one.", "Every transition is moved up by 2.14 eV, which without the coupling would make the least direct gap 2.75 eV, as in HSE06. The coupling narrows r²SCAN's least direct gap by 0.45 eV, to 0.16 eV, which the shift makes 2.30 eV. It narrows r²SCAN's band gap by 0.45 eV, and the same change turns the 2.75 eV in HSE06 into 2.30 eV.", "The polarisations' onsets lie close together: their spread, from where one reaches 1 per μm to where all do, is 0.04 eV.", "Up to 9 eV, the mean ε₂, smoothed by 0.1 eV, has a peak of 2.5 at 3.3 eV.", "The mean index rises by 0.0828 from 656 to 486 nm, for an Abbe number of 12.5, which doesn't count, since the crystal absorbs at or near those wavelengths.", "Sunlight (AM1.5G) offers 9.0 mA/cm² above the band gap of 2.30 eV, of which a film 500 nm thick on a mirror, with no reflection at its front, absorbs 8.9. With only the radiative loss of a perfect absorber with that gap, a film's efficiency would be 16.3%. That is as uncertain as the absorption near the edge.", "Without the coupling, by the same functional and shift, absorption would reach 1 per μm at 2.81 eV, which is 0.06 eV above its band gap of 2.75 eV; the spread between polarisations would be 0.14 eV; the index at 589 nm would be 1.85; the Abbe number would be 10.2; a film's efficiency would be 7.0%.", "The shift exceeds the unshifted direct gap with the coupling, so the strength of the absorption near the edge is uncertain. r²SCAN misplaces the f levels of Yb, so the transitions from or to them are unreliable.", "HSE06's own gap with the coupling is 2.14 eV, where this spectrum takes 2.30.", "The remaining notes are on the crystal's structure and ground state.", "The crystal's relaxation began in space group Fdd2 with 22 atoms in the primitive cell, and ended within 0.03 Å of the higher symmetry of space group Fddd."]}, "run_times": {"this_property": ["r²SCAN single point (22 atoms, 45 k-points): 7 s on 4 vCPUs (Intel Xeon).", "HSE06 single point with band energies (22 atoms, 75 k-points, bands at 4 k-points): 96 s on 16 vCPUs (Intel Xeon).", "r²SCAN+SOC single point with band energies (22 atoms, 75 k-points, with a search for the band edges over many further k-points): 30 s on 16 vCPUs (Intel Xeon).", "r²SCAN+SOC single point with independent-particle optics (22 atoms, 189 k-points, 5,103-point k-mesh for the optics, 122 empty bands): 35 min on 32 vCPUs (Intel Xeon).", "r²SCAN single point with independent-particle optics (22 atoms, 189 k-points, 5,103-point k-mesh for the optics, 99 bands): 93 s on 16 vCPUs (Intel Xeon).", "r²SCAN single point with independent-particle optics (22 atoms, 189 k-points, 99 bands, k·p interpolation between the k-points): 87 s on 4 vCPUs (Intel Xeon).", "Together these used 20 vCPU-hours."]}}